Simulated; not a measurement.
{"material": "amorphous As₄₀Ge₂₀Te₄₀", "family": "infrared chalcogenide glasses", "design": {"base": "Te", "second": "Ge", "second_percent": 20, "third": "As", "third_percent": 40, "fourth": null, "fourth_percent": 0}, "nominal_atomic_percent": {"As": 40.0, "Ge": 20.0, "Te": 40.0}, "method": "One cell of this glass, which learned potentials quenched from the melt and DFT then relaxed. One cell's values scatter about the glass's. The melts were cooled under a load, which was chosen to bring six trial glasses near their measured densities. So fast a quench leaves more disorder than a real glass has, and the composition may really crystallise or unmix. VASP then calculated the cells in r²SCAN+rVV10 at one k-point, without spin. A cell counts as relaxed if no force is over 0.15 eV/Å. A learned potential proposes how the ions follow a strain or a field, and directions in which it slides are pinned. That can leave one cell's modulus a fifth too high. The moduli are Voigt's averages, an upper bound. Neighbours are counted within 0.4 Å of the sum of their covalent radii but not across four-membered rings, and their means are over the atoms. The mean bond length averages each kind of bond's median. The formation energy is from the elements' crystals and molecules, whose runs had their own cutoff and k-meshes, with no correction. The electrons' responses are plain r²SCAN's. The spectrum is of independent electrons on a finer mesh, with the empty bands raised by HSE06's shift. Tauc's line is fitted where α is 100,000 to 400,000 per cm. The index is at 1550 nm, from that spectrum alone. The index leaves out the defects' absorption, below the Tauc gap or under 0.25 eV in r²SCAN. A nearly gapless cell's index can be a fifth from the others'.", "check_against_measurements": {"summary": "Against measurements on chalcogenide films and glasses, this method's mean error, and its root-mean-square error in a change, were: density 3% low and 4% (32 cases, and 1 with no value); Young's modulus 14% low and 20% (32 cases); index 7% high and 11% (18 cases); dielectric constant κ 4% high and 24% (8 cases, and 2 with no value); Tauc gap 22% low and 29% (27 cases). Over amorphous materials of all sorts, they were 1% high and 2% for 50 bond lengths, and 1% high and 13% for 53 coordination numbers. Between like materials the Tauc gap did no better than predicting no change. There were too few cases to judge dielectric constant κ. No formation energy or thermal conductivity was compared.", "properties": {"density": {"bar": "met", "least_change_taken_as_resolved": "10%"}, "Young's modulus": {"bar": "missed, with an error in a change of 20%, against a bar of 13% and 44% for predicting no change", "least_change_taken_as_resolved": "22%"}, "refractive index": {"bar": "missed, with an error in a change of 11%, against a bar of 3.5% and 22% for predicting no change", "least_change_taken_as_resolved": "13%"}, "mean bond length": {"bar": "missed, with an error in a change of 2.7% among films, against a bar of 2% and 22% for predicting no change", "least_change_taken_as_resolved": "4%"}, "mean coordination number": {"bar": "missed, with an error in a change of 13% (15% among films), against a bar of 10% and 69% for predicting no change", "least_change_taken_as_resolved": "17%"}}, "failed": {"Tauc gap, between like materials": "an error in a change of 29%, against a bar of 9% and 24% for predicting no change"}}, "atoms_in_the_cell": {"As": 40, "Ge": 20, "Te": 40}, "density_g_per_cm3": 5.227, "youngs_modulus_gpa": 23.818, "mean_coordination": 2.82, "mean_bond_length_angstrom": 2.586, "formation_energy_ev_per_atom": 0.081, "bulk_modulus_gpa": 18.795, "shear_modulus_gpa": 9.24, "failures": [], "structure_from_the_learned_potential": {"cubic_cell_side_angstrom": 14.371, "positions_angstrom": {"As": [[2.31, 13.387, 8.006], [8.965, 9.098, 0.159], [2.926, 9.504, 10.356], [0.785, 13.604, 2.634], [12.018, 12.374, 7.506], [1.616, 12.993, 11.445], [0.67, 0.772, 13.684], [2.305, 0.385, 1.085], [13.363, 13.893, 8.953], [14.243, 10.665, 2.125], [6.74, 13.066, 5.759], [3.75, 7.077, 7.435], [9.173, 12.771, 5.294], [9.16, 12.913, 9.289], [7.123, 0.591, 7.274], [5.822, 3.767, 7.936], [6.751, 1.225, 10.761], [13.095, 2.663, 11.135], [11.181, 2.252, 9.521], [4.506, 5.049, 6.249], [9.246, 7.535, 3.451], [13.487, 2.497, 0.385], [0.443, 0.47, 7.164], [5.165, 0.284, 12.431], [3.693, 11.837, 10.866], [4.931, 1.657, 6.987], [6.789, 13.606, 9.306], [14.065, 4.294, 9.533], [11.035, 7.071, 9.339], [4.654, 11.093, 13.048], [11.988, 4.138, 8.161], [0.666, 12.085, 9.353], [0.623, 4.294, 1.178], [10.124, 13.948, 7.269], [9.576, 3.688, 10.794], [4.668, 8.823, 12.044], [5.265, 2.348, 4.599], [10.871, 4.055, 4.661], [2.822, 11.369, 0.296], [13.447, 11.979, 0.149]], "Ge": [[7.381, 8.574, 11.28], [10.522, 0.996, 1.16], [0.968, 11.308, 13.114], [6.055, 6.613, 1.137], [8.564, 10.695, 8.379], [4.487, 2.473, 13.362], [6.003, 7.853, 7.869], [6.823, 14.041, 14.112], [7.582, 3.442, 4.489], [10.17, 12.447, 13.537], [2.359, 2.699, 1.995], [8.907, 1.666, 11.992], [2.577, 9.091, 1.148], [2.11, 2.474, 12.689], [4.426, 4.101, 9.917], [2.201, 4.111, 6.447], [1.051, 2.691, 8.223], [9.189, 6.63, 7.014], [11.523, 4.319, 12.18], [6.598, 0.291, 3.909]], "Te": [[3.6, 9.022, 3.53], [3.075, 12.857, 4.041], [9.36, 10.237, 5.957], [12.339, 6.751, 11.638], [8.078, 1.984, 0.076], [9.93, 9.367, 10.209], [2.83, 6.121, 9.687], [1.045, 4.812, 12.983], [1.942, 2.292, 4.562], [8.354, 5.136, 2.591], [9.056, 1.336, 3.733], [7.782, 12.025, 12.678], [10.051, 12.725, 1.696], [12.722, 2.783, 6.015], [8.385, 6.942, 13.147], [7.24, 6.42, 9.628], [12.471, 8.84, 7.989], [11.143, 0.293, 12.476], [0.632, 7.995, 7.544], [5.802, 13.125, 1.946], [5.961, 10.362, 8.511], [5.697, 4.411, 12.152], [6.961, 9.076, 1.902], [6.958, 7.187, 5.568], [11.005, 4.294, 0.317], [2.819, 1.925, 10.139], [3.947, 6.321, 2.976], [2.165, 11.483, 6.214], [3.752, 7.312, 13.992], [10.951, 8.002, 1.533], [11.317, 6.65, 5.078], [0.788, 9.06, 11.781], [12.254, 10.391, 3.869], [0.129, 8.192, 1.268], [12.884, 12.887, 5.061], [4.874, 3.209, 1.474], [0.601, 5.998, 5.587], [9.054, 3.896, 6.672], [11.888, 10.604, 12.911], [13.098, 1.223, 2.636]]}}, "structure_relaxed_by_dft": {"cubic_cell_side_angstrom": 14.478, "positions_angstrom": {"As": [[2.236, 13.467, 8.015], [8.988, 8.929, 14.363], [2.722, 9.579, 10.461], [1.15, 13.869, 2.88], [12.131, 12.487, 7.562], [1.589, 13.178, 11.544], [0.682, 0.732, 13.947], [2.484, 0.361, 1.07], [13.408, 14.073, 9.02], [0.065, 10.97, 2.305], [6.81, 13.158, 5.853], [3.68, 7.103, 7.511], [9.257, 12.849, 5.399], [9.197, 12.926, 9.393], [7.201, 0.605, 7.366], [5.788, 3.807, 7.93], [6.815, 1.216, 10.86], [13.202, 2.604, 11.193], [11.307, 2.296, 9.556], [4.371, 5.065, 6.332], [9.181, 7.596, 3.297], [13.703, 2.504, 0.476], [0.361, 0.518, 7.208], [5.236, 0.262, 12.519], [3.578, 11.936, 10.868], [4.978, 1.613, 7.04], [6.844, 13.706, 9.387], [14.202, 4.302, 9.64], [11.004, 7.092, 9.5], [4.672, 11.267, 12.998], [12.125, 4.254, 8.265], [0.582, 12.254, 9.463], [0.748, 4.255, 1.243], [10.187, 14.007, 7.403], [9.666, 3.677, 10.835], [4.64, 8.976, 12.004], [5.379, 2.306, 4.663], [10.917, 4.113, 4.713], [2.927, 11.561, 0.241], [13.589, 12.222, 0.325]], "Ge": [[7.468, 8.505, 11.307], [10.678, 1.251, 1.165], [0.953, 11.538, 13.277], [6.009, 6.563, 1.036], [8.639, 10.694, 8.456], [4.474, 2.423, 13.449], [5.997, 7.866, 7.859], [6.901, 14.211, 14.246], [7.652, 3.397, 4.547], [10.239, 12.626, 13.843], [2.498, 2.645, 2.038], [8.983, 1.67, 12.08], [2.646, 9.281, 1.143], [2.079, 2.408, 12.758], [4.457, 4.085, 9.978], [2.095, 4.05, 6.291], [0.999, 2.739, 8.199], [9.241, 6.717, 7.0], [11.604, 4.261, 12.28], [6.673, 0.26, 3.957]], "Te": [[3.752, 9.171, 3.513], [3.321, 12.729, 4.151], [9.499, 10.328, 6.019], [12.517, 6.649, 11.608], [8.102, 2.098, 0.017], [10.077, 9.457, 10.349], [3.089, 6.271, 9.905], [1.171, 4.809, 13.184], [1.916, 2.011, 4.556], [8.295, 5.095, 2.607], [9.104, 1.34, 3.688], [7.898, 12.119, 12.924], [10.112, 13.04, 1.863], [12.807, 2.902, 6.11], [8.45, 6.72, 13.057], [7.303, 6.439, 9.587], [12.533, 8.763, 8.115], [11.2, 0.304, 12.593], [0.489, 7.706, 7.509], [5.857, 13.237, 1.983], [6.026, 10.372, 8.627], [5.701, 4.384, 12.234], [7.074, 9.021, 1.719], [7.005, 7.303, 5.556], [10.957, 4.367, 0.281], [2.81, 1.981, 10.142], [4.022, 6.451, 2.911], [2.096, 11.493, 6.29], [3.76, 7.524, 13.986], [10.937, 8.076, 1.444], [11.309, 6.705, 4.996], [0.683, 9.251, 12.039], [12.523, 10.6, 3.972], [0.162, 8.467, 1.394], [12.866, 13.142, 5.111], [5.006, 3.228, 1.425], [0.734, 6.048, 5.262], [9.075, 3.942, 6.728], [11.925, 10.674, 13.465], [13.07, 1.264, 2.665]]}}, "run_times": ["melt and quench on a learned NEP in LAMMPS, and an anneal on PET-MAD-S 1.6, 6 runs (100 atoms): 776 to 1,273 s each on 4 vCPUs (AMD EPYC, Intel Xeon).", "r²SCAN+rVV10 relaxation in VASP, 6 runs (100 atoms): 326 to 850 s each on 16 vCPUs (AMD EPYC, Intel Xeon).", "r²SCAN response to a field in VASP, 4 runs (100 atoms): 1,393 to 4,771 s each on 16 vCPUs (AMD EPYC, Intel Xeon).", "r²SCAN+rVV10 force constants in VASP, 4 runs (100 atoms): 413 to 790 s each on 16 vCPUs (AMD EPYC).", "r²SCAN+rVV10 elastic constants in VASP, 6 runs (100 atoms): 723 to 913 s each on 16 vCPUs (AMD EPYC, Intel Xeon).", "HSE06 levels in VASP, 4 runs (100 atoms): 193 to 271 s each on 16 vCPUs (AMD EPYC).", "r²SCAN optical spectrum in VASP, 4 runs (100 atoms): 346 to 412 s each on 16 vCPUs (AMD EPYC, Intel Xeon)."]}